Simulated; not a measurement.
{"series": "Cu(111) | 7 atomic planes of N-terminated TiN(111) | another conductor", "what_changes": "that conductor, and with it the match of the lattices", "about": "These values are gathered from the members' own records, and the series may have further members that aren't given here. A pair of members is compared in the methods that have both. The methods disagree on it if two put it in opposite orders, each by more than any stated margin, and it's otherwise too close to tell if one is within that margin. Signs are counted likewise. A percentage is null where the mean size is within the margin. Agreement between methods doesn't show that they're right.", "quantities": [{"quantity": "the specific resistance at 300 K, in fΩ m²", "methods_and_checks": [{"for": ["Cu(111)", "Mo(110)", "Ru(0001)", "W(110)"], "about": "Landauer transmission at zero bias between perfect leads, by plane-wave DFT, with every method on one structure. The value is 1/G − (1/G₁ + 1/G₂)/2, where G₁ and G₂ are the ballistic conductances of the two leads alone. This method missed its lab check. On sharp joins of 27 pairs of elemental metals, the main method differed from the resistances measured in cold, mostly sputtered multilayers by a factor of 1.8 on average, with 16 too high, and several off by over threefold. A magnet counted by a quarter of the sum of its two spins' resistances. Without the 4 pairs that mix most in those samples the mean factor was 1.6. Where two pairs' measurements differ by over 75%, it ordered them rightly 83% of the time. Through a layer of h-BN it was many orders of magnitude under the one measurement, whose transferred sheet may not have been in clean contact. We found no usable measurement for a conducting liner, a residue or a compound's join."}, {"for": ["Co(0001)"], "about": "Landauer transmission at zero bias between perfect leads, by plane-wave DFT, with every method on one structure. The value is 1/G − (1/G₁ + 1/G₂)/2, where G₁ and G₂ are the ballistic conductances of the two leads alone. In a magnet each spin's resistance is found alone, and the two are combined in parallel. This method missed its lab check. On sharp joins of 27 pairs of elemental metals, the main method differed from the resistances measured in cold, mostly sputtered multilayers by a factor of 1.8 on average, with 16 too high, and several off by over threefold. A magnet counted by a quarter of the sum of its two spins' resistances. Without the 4 pairs that mix most in those samples the mean factor was 1.6. Where two pairs' measurements differ by over 75%, it ordered them rightly 83% of the time. Through a layer of h-BN it was many orders of magnitude under the one measurement, whose transferred sheet may not have been in clean contact. We found no usable measurement for a conducting liner, a residue or a compound's join."}], "members": [{"member": "Cu(111)", "note": "13:9:13 cells of Cu:TiN:Cu, with their closest rows of metal atoms 14° apart and strains of up to 1.0%. Other forms, in r²SCAN: 2.84 (0.04 J/m² higher).", "r²SCAN": 2.62, "PBEsol": 2.2, "LAK": 2.89}, {"member": "Co(0001)"}, {"member": "Mo(110)", "note": "10:9:12 cells of Mo:TiN:Cu, with their closest rows of metal atoms 0° and 29° apart and strains of up to 1.9%. Other forms, in r²SCAN: 5.31 (0.02 J/m² higher).", "r²SCAN": 5.38, "PBEsol": 4.75, "LAK": 5.82}, {"member": "Ru(0001)", "note": "13:9:12 cells of Cu:TiN:Ru, with their closest rows of metal atoms 14° and 30° apart and strains of up to 2.5%.", "r²SCAN": 3.05, "PBEsol": 2.75, "LAK": 3.23}, {"member": "W(110)", "note": "10:9:12 cells of W:TiN:Cu, with their closest rows of metal atoms 0° and 29° apart and strains of up to 2.2%. Other forms, in r²SCAN: 11.1 (0.02 J/m² higher).", "r²SCAN": 11.1, "PBEsol": 9.51, "LAK": 12.4, "PBEsol+SOC": 9.63}]}, {"quantity": "the work of adhesion (the least, where several interfaces were parted), in J/m²", "methods_and_checks": ["Plane-wave DFT, at 0 K, with the other methods as single points. Works of adhesion missed our lab check, on 12 similar pairs, nearly all with Cu. Clean cells at 0 K differed from the measurements, most of which were made hot, by 99% of their size on average (10 too high)."], "members": [{"member": "Cu(111)", "note": "13:9:13 cells of Cu:TiN:Cu, with their closest rows of metal atoms 14° apart and strains of up to 1.0%.", "r²SCAN": 1.85, "PBEsol": 2.19, "RPBE": 0.94}, {"member": "Co(0001)"}, {"member": "Mo(110)", "note": "10:9:12 cells of Mo:TiN:Cu, with their closest rows of metal atoms 0° and 29° apart and strains of up to 1.9%.", "r²SCAN": 2.06, "PBEsol": 2.36, "RPBE": 1.12}, {"member": "Ru(0001)", "note": "13:9:12 cells of Cu:TiN:Ru, with their closest rows of metal atoms 14° and 30° apart and strains of up to 2.5%.", "r²SCAN": 1.84, "PBEsol": 2.18, "RPBE": 0.96}, {"member": "W(110)", "note": "10:9:12 cells of W:TiN:Cu, with their closest rows of metal atoms 0° and 29° apart and strains of up to 2.2%.", "r²SCAN": 2.1, "PBEsol": 2.41, "RPBE": 1.18}]}]}